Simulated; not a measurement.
{"formula": "C12H20Cl2CuN4O12", "space_group": "P-1", "property": "orbital make-up of the electronic states", "method": {"name": "r²SCAN+rVV10, with Löwdin's projections of the states", "program": "our DFT code", "known_error": "In our tests on 61 crystals, our DFT code and VASP agreed within 0.05 eV on a centre and 1 point on a share nine times in ten, but another choice of orbitals often changes a share by 10 to 60% of itself, and typically moves a centre by 0.1 eV, or by 0.3 for an early metal's d and 0.7 for a metal's p."}, "notes": ["Our DFT code projects the states on free atoms' orbitals, made orthogonal by Löwdin's method, and our own script averages over energy, so counts and shares are approximate.", "A shell's centre is the mean energy of the middle 80% of its filled states, over all its element's atoms, and its marks are the means around their 10% and 90% points. Its count includes its share of the bonds, so a formally empty shell has one too.", "What a shell has below the lowest energy that is counted, as in the 2s bands of N, O and F, is left out, so its count can be short.", "Energies are from the valence-band top, and states are counted down to −12 eV. A shell may have gaps between its marks, so its centre is a mean and needn't be a level. Weight in a distant band can pull a mark far out, and the centre too.", "The shares of the highest filled and the lowest empty state are means over any states that are degenerate with them. Those within 0.3 eV can differ, since a flatter band nearby can outweigh that state.", "The rest of the states lies in shells that aren't named, such as most elements' outer s, or in no orbital, as between the atoms. Most metals' empty p shells aren't projected on, so their neighbours' counts and shares take in part of that weight.", "The remaining notes are on the crystal's structure and ground state.", "Without a U, the gap in r²SCAN+rVV10 of a compound with moments on an open d shell can be several times too narrow.", "r²SCAN+rVV10 can choose the wrong magnetic order, or give one to a crystal that really has none."], "caution": "The crystal's structure or ground state is in some doubt; see the notes after the results.", "values": {"filled_shells": {"N 2p": {"electrons_per_atom": 3.2, "centre_eV": -5.39, "lower_mark_eV": -9.2, "upper_mark_eV": -1.7}, "H 1s": {"electrons_per_atom": 0.6, "centre_eV": -5.29, "lower_mark_eV": -8.2, "upper_mark_eV": -3.0}, "Cu 3d": {"electrons_per_atom": 9.3, "centre_eV": -2.4, "lower_mark_eV": -4.7, "upper_mark_eV": -0.9}, "C 2p": {"electrons_per_atom": 2.7, "centre_eV": -5.53, "lower_mark_eV": -8.5, "upper_mark_eV": -2.8}, "O 2p": {"electrons_per_atom": 4.5, "centre_eV": -3.99, "lower_mark_eV": -8.6, "upper_mark_eV": -1.3}, "Cl 3p": {"electrons_per_atom": 1.4, "centre_eV": -8.25, "lower_mark_eV": -8.5, "upper_mark_eV": -6.4}}, "shares_within_0.3_eV_of_the_valence_band_top_percent": {"N 2p": 26, "Cu 3d": 26, "O 2p": 20, "C 2p": 11, "H 1s": 1, "the rest": 15}, "shares_within_0.3_eV_of_the_conduction_band_bottom_percent": {"Cu 3d": 51, "N 2p": 18, "O 2p": 8, "C 2p": 7, "H 1s": 1, "the rest": 14}, "shares_of_the_highest_filled_state_percent": {"N 2p": 26, "Cu 3d": 25, "O 2p": 22, "C 2p": 11, "H 1s": 1, "the rest": 15}, "shares_of_the_lowest_empty_state_percent": {"Cu 3d": 51, "N 2p": 18, "C 2p": 7, "O 2p": 7, "H 1s": 1, "the rest": 15}, "other_spins_edge_below_the_valence_band_top_eV": 0.52, "other_spins_edge_above_the_conduction_band_bottom_eV": 1.66, "top_and_bottom_have_opposite_spins": true}, "structure": {"cell": {"a": 6.904, "b": 8.054, "c": 9.38, "alpha": 89.57, "beta": 71.03, "gamma": 74.75}, "sites": [["N", "2i", 0.1593, 0.1661, 0.0321], ["N", "2i", 0.2564, 0.8724, 0.8381], ["H", "2i", 0.0279, 0.1557, 0.3197], ["H", "2i", 0.1166, 0.6239, 0.6446], ["H", "2i", 0.2243, 0.4732, 0.9353], ["H", "2i", 0.402, 0.3892, 0.0332], ["H", "2i", 0.3715, 0.9392, 0.1981], ["H", "2i", 0.4451, 0.0963, 0.7015], ["H", "2i", 0.4206, 0.7042, 0.4887], ["H", "2i", 0.4332, 0.1914, 0.4324], ["H", "2i", 0.4414, 0.4031, 0.3931], ["H", "2i", 0.5003, 0.3723, 0.832], ["Cu", "1a", 0, 0, 0], ["C", "2i", 0.0718, 0.7389, 0.7211], ["C", "2i", 0.2696, 0.7844, 0.7206], ["C", "2i", 0.3176, 0.2, 0.9312], ["C", "2i", 0.3648, 0.3693, 0.931], ["C", "2i", 0.4662, 0.0628, 0.8101], ["C", "2i", 0.465, 0.7224, 0.5877], ["O", "2i", 0.0421, 0.309, 0.137], ["O", "2i", 0.1284, 0.341, 0.708], ["O", "2i", 0.1152, 0.8223, 0.1845], ["O", "2i", 0.1244, 0.1028, 0.5639], ["O", "2i", 0.1639, 0.6419, 0.3766], ["O", "2i", 0.4528, 0.8923, 0.8396], ["Cl", "2i", 0.0053, 0.7544, 0.3236]], "relaxed_in": "r²SCAN+rVV10", "starting_structure": "a measured one from the Crystallography Open Database"}, "ground_state": {"method": "r²SCAN+rVV10", "program": "our DFT code", "energy_above_hull_meV_per_atom": 672, "magnetic_order": "ferromagnetic", "kind_of_order_is_decided_in_this_method": false}, "notes_on_the_results": {"notes": ["The remaining notes are on the crystal's structure and ground state.", "The magnetic order is undecided, since the lowest states are too close to rank with confidence."]}, "run_times": {"this_property": ["Our DFT code, r²SCAN+rVV10 single point with density of states (51 atoms, 48 k-points, 441-point k-mesh for the density of states, spin-polarised): 6.6 min on 16 vCPUs (Intel Xeon)."]}}